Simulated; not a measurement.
{"formula": "La6GaSn2", "space_group": "P-62m", "property": "orbital make-up of the electronic states", "method": {"name": "r²SCAN, with Löwdin's projections of the states", "program": "our DFT code", "known_error": "In our tests on 61 crystals, our DFT code and VASP agreed within 0.05 eV on a centre and 1 point on a share nine times in ten, but another choice of orbitals often changes a share by 10 to 60% of itself, and typically moves a centre by 0.1 eV, or by 0.3 for an early metal's d and 0.7 for a metal's p."}, "notes": ["Our DFT code projects the states on free atoms' orbitals, made orthogonal by Löwdin's method, and our own script averages over energy, so counts and shares are approximate.", "A shell's centre is the mean energy of the middle 80% of its filled states, over all its element's atoms, and its marks are the means around their 10% and 90% points. Its count includes its share of the bonds, so a formally empty shell has one too.", "Energies are from the Fermi level, and states are counted down to −12 eV, or −17 for La 5d, Ga 4s, Ga 4p, Sn 5s and Sn 5p. A shell may have gaps between its marks, so its centre is a mean and needn't be a level. Weight in a distant band can pull a mark far out, and the centre too.", "Densities of states are of both spins, and are converged to about 5%, except beside narrow peaks and in dips. Those at the Fermi level are averaged over about 0.1 eV, so beside a steep edge they take in its tail.", "The rest of the states lies in shells that aren't named, such as most elements' outer s, or in no orbital, as between the atoms. Most metals' empty p shells aren't projected on, so their neighbours' counts and shares take in part of that weight.", "The d shell of La is wide enough to take in part of the neighbours' states, so its weight in the filled states and at the Fermi level can be too high.", "The f shell of La is empty in the free atom, so its count is mixed in from other states, and its weight in the filled states and at the Fermi level depends much on the projection.", "These states are calculated without spin–orbit coupling, which would split Sn 5p.", "The remaining notes are on the crystal's structure and ground state.", "r²SCAN can give a metal moments that are too large, or that the real one lacks, and can choose the wrong order."], "values": {"filled_shells": {"La 5d": {"electrons_per_atom": 2.1, "centre_eV": -1.24, "lower_mark_eV": -4.3, "upper_mark_eV": -0.3}, "La 4f": {"electrons_per_atom": 0.1, "centre_eV": -0.89, "lower_mark_eV": -2.7, "upper_mark_eV": -0.2}, "Ga 4s": {"electrons_per_atom": 1.2, "centre_eV": -5.67, "lower_mark_eV": -5.8, "upper_mark_eV": -5.1}, "Ga 4p": {"electrons_per_atom": 2.2, "centre_eV": -1.1, "lower_mark_eV": -2.2, "upper_mark_eV": -0.5}, "Sn 5s": {"electrons_per_atom": 1.4, "centre_eV": -6.88, "lower_mark_eV": -7.2, "upper_mark_eV": -6.2}, "Sn 5p": {"electrons_per_atom": 3.0, "centre_eV": -1.55, "lower_mark_eV": -2.5, "upper_mark_eV": -0.7}}, "states_at_the_fermi_level_per_eV_per_atom": 0.69, "mean_states_per_eV_per_atom_in_ranges_from_the_fermi_level": {"−1.5 to 0 eV": 1.1, "−0.3 to 0 eV": 0.79, "0 to 0.3 eV": 0.63, "0 to 1.5 eV": 1.12}, "shares_at_the_fermi_level_percent": {"La 5d": 67, "Sn 5p": 11, "La 4f": 8, "Ga 4p": 5, "Ga 4s": 1, "the rest": 9}, "states_at_the_fermi_level_per_eV_per_atom_of_its_element": {"La 5d": 0.7, "La 4f": 0.078, "Ga 4s": 0.04, "Ga 4p": 0.3, "Sn 5s": 0.015, "Sn 5p": 0.34}}, "structure": {"cell": {"a": 8.704, "c": 4.603}, "sites": [["La", "3f", 0.4133, 0, 0], ["La", "3g", 0.7538, 0, 0.5], ["Ga", "1a", 0, 0, 0], ["Sn", "2d", "1/3", "2/3", 0.5]], "relaxed_in": "r²SCAN", "starting_structure": "a calculated one from the Alexandria database"}, "ground_state": {"method": "r²SCAN", "program": "our DFT code", "energy_above_hull_meV_per_atom": 0, "magnetic_order": "ferromagnetic"}, "notes_on_the_results": {"notes": ["Within 1.5 eV of the Fermi level the density of states, per eV and atom and averaged over about 0.1 eV, is highest (1.88) at +1.15 eV. Within 1.5 eV of the Fermi level it is lowest (0.62) at +0.20 eV.", "The remaining notes are on the crystal's structure and ground state.", "The crystal's relaxation began in space group Amm2 with 9 atoms in the primitive cell, and ended within 0.03 Å of the higher symmetry of space group P-62m."]}, "run_times": {"this_property": ["Our DFT code, r²SCAN single point with density of states (9 atoms, 200 k-points, 1,134-point k-mesh for the density of states, spin-polarised): 3.0 min on 16 vCPUs (AMD EPYC)."]}}